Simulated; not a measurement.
{"formula": "SrAg2AlSe4", "space_group": "I222", "property": "relaxed structure and formation energy", "method": {"name": "r²SCAN+rVV10", "program": "dft"}, "notes": ["A learned potential took the relaxation's first steps, and DFT finished it. No distortion of lower symmetry was looked for, except any that an order of spins or orbitals brings, so the crystal may be unstable against one.", "The hull is built from a list of measured and predicted phases of these elements, in the same method. Most of those were relaxed by a learned potential and then loosely by DFT, which in a few left the potential's cell as it was.", "In our tests the cohesive energies of 22 transition metals missed by 0.4 eV per atom on average, and a compound carries its elements' errors in proportion.", "The states at the Fermi level are averaged over about 0.1 eV.", "Our list of phases has no other structure of this formula, so none was compared."], "structure": {"cell": {"a": 7.033, "b": 7.08, "c": 7.778}, "sites": [["Ag", "4i", 0, 0, 0.3052], ["Sr", "2b", 0.5, 0, 0], ["Al", "2d", 0, 0.5, 0], ["Se", "8k", 0.1975, 0.2988, 0.169]], "relaxed_in": "r²SCAN+rVV10", "before_relaxation": {"source": "a calculated one from the Alexandria database", "space_group": "I222", "cell": {"a": 7.113, "b": 7.185, "c": 7.924}, "sites": [["Ag", "4i", 0, 0, 0.3008], ["Sr", "2b", 0.5, 0, 0], ["Al", "2d", 0, 0.5, 0], ["Se", "8k", 0.1966, 0.3011, 0.1702]]}}, "values": {"formation_energy_eV_per_atom": -0.964, "energy_above_hull_meV_per_atom": 27, "cohesive_energy_eV_per_atom": 3.82, "band_gap_eV": 0.0, "states_at_fermi_level_per_eV_per_atom": 0.34, "unenhanced_sommerfeld_coefficient_mJ_per_K2_per_mol_of_atoms": 0.81, "density_g_per_cm3": 5.54, "volume_Å3_per_atom": 24.2, "magnetic_order": "none", "dimensions_of_bonding": 3, "is_polar": false, "nearest_neighbours_Å": {"Al–Se": 2.38, "Ag–Se": 2.57, "Sr–Se": 3.25}, "neighbours": {"Ag": "4 Se (2 at 2.57 and 2 at 2.74 Å) and 1 Ag at 3.03 Å [AgSe₄, with angles of 91, 92, 135 and 171°]", "Sr": "8 Se (4 at 3.25 and 4 at 3.28 Å) [SrSe₈ triangular dodecahedron]", "Al": "4 Se at 2.38 Å [AlSe₄ tetrahedron, angles 107 to 113°]", "Se": "1 Al at 2.38 Å, 2 Ag at 2.57 and 2.74 Å and 2 Sr at 3.25 and 3.28 Å"}, "shortest_distances_of_other_pairs_Å": {"Ag–Al": 3.83, "Ag–Sr": 3.85, "Sr–Al": 3.89}, "lowest_mixture_of_other_formulas": [{"formula": "SrAl2Se4", "space_group": "Cccm", "share_of_atoms": 0.438, "formation_energy_eV_per_atom": -1.468, "structure_is_from": "the Materials Project"}, {"formula": "Ag2Se", "space_group": "P2_12_12_1", "share_of_atoms": 0.312, "formation_energy_eV_per_atom": -0.125, "structure_is_from": "the Materials Project"}, {"formula": "AgSe2", "space_group": "Pa-3", "share_of_atoms": 0.125, "formation_energy_eV_per_atom": -0.088, "structure_is_by_analogy": true}, {"formula": "SrSe", "space_group": "Fm-3m", "share_of_atoms": 0.125, "formation_energy_eV_per_atom": -2.388, "structure_is_from": "the Materials Project"}], "energy_above_that_mixture_meV_per_atom": 27}, "notes_on_the_results": {"notes": ["Through its 4 Se, Ag shares edges with 4 Sr, and corners with 4 Ag (Ag–Se–Ag 145°) and 4 Al. Through its 8 Se, Sr shares edges with 8 Ag and 2 Al, and corners with 8 Sr and 4 Al. Through its 4 Se, Al shares edges with 2 Sr, and corners with 8 Ag and 4 Sr.", "The formation energy is relative to fcc Ag, fcc Sr (ferromagnetic in r²SCAN+rVV10, unlike the real metal; the moments lower that metal by about 8 meV per Sr atom), fcc Al and trigonal Se.", "No lower state came from starting with parallel spins."], "on_the_method": {"known_error": "On compounds with a large volume per atom in our tests, it missed measured formation enthalpies by 0.06 eV per atom and volumes by 1.7% on average. Its competing phases and elements may have used any of our builds. Put on one zero, their energies agreed within 0.13 meV per atom in nine of ten, but about one magnetic run in fifty ended in another state."}}, "run_times": {"relaxation_and_ground_state": ["The learned potential PET-MAD, first guess at the structure, which DFT may not use (8 atoms): 13 s on 4 vCPUs (AMD EPYC).", "r²SCAN+rVV10 single point, 4 runs (8 atoms): from 9 s (4×4×4 k-mesh, spin-polarised) to 22 s (192 k-points, spin-polarised, light settings) on 4 vCPUs (AMD EPYC), summing to 59 s.", "r²SCAN+rVV10 single point (8 atoms, 500 k-points): 10 s on 16 vCPUs (AMD EPYC).", "r²SCAN+rVV10 relaxation (8 atoms, 192 k-points, 6 steps): 14 s on 16 vCPUs (AMD EPYC).", "r²SCAN+rVV10 single point with band energies (8 atoms, 256 k-points, bands at 244 k-points): 22 s on 16 vCPUs (AMD EPYC).", "Together these used 17 vCPU-minutes."]}}